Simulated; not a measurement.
{"formula": "LaMg6Cu6", "space_group": "Immm", "property": "orbital make-up of the electronic states", "method": {"name": "r²SCAN, with Löwdin's projections of the states", "program": "our DFT code", "known_error": "In our tests on 61 crystals, our DFT code and VASP agreed within 0.05 eV on a centre and 1 point on a share nine times in ten, but another choice of orbitals often changes a share by 10 to 60% of itself, and typically moves a centre by 0.1 eV, or by 0.3 for an early metal's d and 0.7 for a metal's p."}, "notes": ["Our DFT code projects the states on free atoms' orbitals, made orthogonal by Löwdin's method, and our own script averages over energy, so counts and shares are approximate.", "A shell's centre is the mean energy of the middle 80% of its filled states, over all its element's atoms, and its marks are the means around their 10% and 90% points. Its count includes its share of the bonds, so a formally empty shell has one too.", "Energies are from the Fermi level, and states are counted down to −12 eV, or −17 for La 5d. A shell may have gaps between its marks, so its centre is a mean and needn't be a level. Weight in a distant band can pull a mark far out, and the centre too.", "Densities of states are of both spins, and are converged to about 5%, except beside narrow peaks and in dips. Those at the Fermi level are averaged over about 0.1 eV, so beside a steep edge they take in its tail.", "The d shell of La is wide enough to take in part of the neighbours' states, so its weight in the filled states and at the Fermi level can be too high.", "The f shell of La is empty in the free atom, so its count is mixed in from other states, and its weight in the filled states and at the Fermi level depends much on the projection."], "caution": "Some of these results are doubtful; see the notes after them.", "values": {"filled_shells": {"La 5d": {"electrons_per_atom": 3.2, "centre_eV": -1.75, "lower_mark_eV": -4.6, "upper_mark_eV": -0.2}, "La 4f": {"electrons_per_atom": 0.1, "centre_eV": -1.7, "lower_mark_eV": -3.7, "upper_mark_eV": -0.2}, "Cu 3d": {"electrons_per_atom": 9.8, "centre_eV": -3.01, "lower_mark_eV": -3.8, "upper_mark_eV": -2.2}}, "states_at_the_fermi_level_per_eV_per_atom": 0.48, "mean_states_per_eV_per_atom_in_ranges_from_the_fermi_level": {"−1.5 to 0 eV": 0.43, "−0.3 to 0 eV": 0.48, "0 to 0.3 eV": 0.5, "0 to 1.5 eV": 0.37}, "shares_at_the_fermi_level_percent": {"La 5d": 30, "Cu 3d": 10, "La 4f": 1, "the rest": 59}, "states_at_the_fermi_level_per_eV_per_atom_of_its_element": {"La 5d": 1.87, "La 4f": 0.092, "Cu 3d": 0.1}}, "structure": {"cell": {"a": 5.162, "b": 9.226, "c": 9.323}, "sites": [["La", "2a", 0, 0, 0], ["Mg", "4g", 0, 0.3407, 0], ["Mg", "4i", 0, 0, 0.3493], ["Mg", "4j", 0.5, 0, 0.196], ["Cu", "4h", 0, 0.2716, 0.5], ["Cu", "8k", 0.25, 0.25, 0.25]], "relaxed_in": "r²SCAN", "starting_structure": "a calculated one from the Alexandria database"}, "ground_state": {"method": "r²SCAN", "program": "our DFT code", "energy_above_hull_meV_per_atom": 56, "magnetic_order": "none"}, "notes_on_the_results": {"notes": ["Within 1.5 eV of the Fermi level the density of states, per eV and atom and averaged over about 0.1 eV, is highest (0.56) at +0.30 eV. Within 1.5 eV of the Fermi level it is lowest (0.27) at +0.90 eV.", "The rest of the states lies in shells that aren't named, such as most elements' outer s, or in no orbital, as between the atoms. At the Fermi level it is so large that the named shells are a poor description. Most metals' empty p shells aren't projected on, so their neighbours' counts and shares take in part of that weight."]}, "run_times": {"this_property": ["Our DFT code, r²SCAN single point with density of states (13 atoms, 8×8×8 k-mesh, 15×15×15 k-mesh for the density of states): 92 s on 16 vCPUs (Intel Xeon)."]}}